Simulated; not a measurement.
{"formula": "Ag2HgSiSeS3", "space_group": "Cm", "property": "dielectric response", "method": {"name": "r²SCAN perturbation theory, at 0 K", "program": "dft"}, "notes": ["In our tests on crystals that have gaps under 1.5 eV and no Pb or Bi, the electronic permittivity was up to 40% off.", "The indices and the reflectance, at normal incidence, hold well below the gap and above the vibrations, and the polarisability is by Clausius and Mossotti's relation. A single permittivity is a mean over directions, and the single index and the reflectance follow from the mean electronic permittivity. The principal indices are listed lowest first, and the birefringence is their spread.", "Tensors have x along a and y in the plane of a and b, and a Born tensor is that of the atom at its site's listed position, with a row for each direction of the field. An element's sites are numbered in the structure's order.", "The listed frequencies are harmonic, at Γ and transverse, with each degenerate set given once. Stability away from Γ wasn't calculated.", "The static permittivity is for a cell that keeps its shape, so it leaves out any part from a piezoelectric strain.", "The values leave out spin–orbit coupling.", "The remaining notes are on the crystal's structure and ground state.", "r²SCAN puts Cu's and Ag's filled d levels too high, so such a compound's gap is typically 0.6 to 1.1 eV too narrow, and can close."], "caution": "Some of these results are doubtful; see the notes after them.", "values": {"static_permittivity": 13.8, "electronic_permittivity": 7.26, "ionic_permittivity": 6.54, "refractive_index": 2.69, "principal_refractive_indices": [2.611, 2.684, 2.786], "birefringence": 0.175, "reflectance_below_the_gap": 0.21, "electronic_polarisability_Å3_per_formula_unit": 29.9, "static_permittivity_tensor": [[14.5, 0, 0.8], [0, 16.8, 0], [0.8, 0, 10.0]], "electronic_permittivity_tensor": [[7.76, 0, 0.05], [0, 7.2, 0], [0.05, 0, 6.82]], "born_charges_e": [{"site": "Ag", "mean": 1.13, "tensor": [[1.08, 0.09, -0.02], [-0.1, 1.04, -0.01], [0.05, -0.05, 1.27]]}, {"site": "Hg", "mean": 2.7, "tensor": [[3.21, 0, -0.16], [0, 3.1, 0], [0, 0, 1.78]]}, {"site": "Si", "mean": 2.94, "tensor": [[3.21, 0, 0.12], [0, 3.23, 0], [-0.28, 0, 2.37]]}, {"site": "Se", "mean": -1.74, "tensor": [[-2.61, 0, -0.58], [0, -1.02, 0], [-0.28, 0, -1.59]]}, {"site": "S1", "mean": -2.04, "tensor": [[-3.35, 0, 0.76], [0, -1.19, 0], [0.34, 0, -1.57]]}, {"site": "S2", "mean": -2.06, "tensor": [[-1.31, -0.13, -0.05], [0.02, -3.1, -0.65], [0.06, -0.34, -1.77]]}], "infrared_active_frequencies_cm-1": [20, 26, 45, 47, 58, 66, 114, 118, 139, 168, 187, 220, 232, 241, 249, 268, 270, 331, 427, 472, 502], "permittivity_that_each_adds": [1.11, 0.78, 0.32, 0.32, 0.09, 0.06, 1.15, 0.68, 0.77, 0.15, 0.01, 0.01, 0.08, 0.06, 0.04, 0.03, 0.05, 0.05, 0.27, 0.33, 0.19], "other_optical_frequencies_cm-1": [], "highest_polar_longitudinal_frequency_cm-1": 523}, "structure": {"cell": {"a": 8.042, "b": 7.894, "c": 7.048, "beta": 124.17}, "sites": [["Ag", "4b", 0, 0.2235, 0], ["Hg", "2a", 0.4658, 0, 0.4936], ["Si", "2a", 0.9671, 0, 0.4786], ["Se", "2a", 0.3106, 0, 0.7364], ["S", "2a", 0.8572, 0, 0.6923], ["S", "4b", 0.3718, 0.2835, 0.2588]], "relaxed_in": "r²SCAN", "starting_structure": "a calculated one from the Open Quantum Materials Database"}, "ground_state": {"method": "r²SCAN", "program": "dft", "energy_above_hull_meV_per_atom": 29, "magnetic_order": "none"}, "notes_on_the_results": {"notes": ["The least direct gap is only 0.87 eV in r²SCAN, whose gaps are usually too narrow, so the electronic permittivity and the figures that follow from it may be too large. In our tests r²SCAN's ε∞ was 7% above measurement in GaAs, but 29% in Cu₂O, whose band edge has d states.", "Of the 6.54 that the ions add to the mean permittivity, 1.15 comes from the vibration at 114 cm⁻¹ (kinetic energy 34% Se, 28% Ag and 22% S), 1.11 from that at 20 cm⁻¹ (50% Hg and 39% Ag) and 0.78 from that at 26 cm⁻¹ (47% Ag and 41% Hg). The polar vibrations' mean frequency, weighted by what each adds and taken over inverse squares, is 38 cm⁻¹.", "The lowest optical vibration's kinetic energy is 50% Hg and 39% Ag, and the highest one's 64% Si and 36% S."], "on_the_method": {"known_error": "In our tests against measurements, in r²SCAN, electronic permittivities over 5, in transition metals' compounds, were typically 16% too high (12 crystals), and static ones under 20 in those compounds were 13% off (10, mostly measured at room temperature)."}}, "run_times": {"this_property": ["r²SCAN DFPT Γ-point phonons, permittivity and Born charges with their ground state (8 atoms, 128 k-points, 432-point k-mesh for the density and further k-points of its own for the field's response): 2.3 min on 16 vCPUs (AMD EPYC).", "r²SCAN DFPT Γ-point phonons with their ground state (8 atoms, 480 k-points): 1.9 min on 16 vCPUs (AMD EPYC).", "Together these used 68 vCPU-minutes."]}}